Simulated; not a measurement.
{"material": "Pnma GeSe(100) on Pnnm Bi₂O₂S(021)", "family": "junctions of semiconductors and insulators", "design": {"substrate": "Bi2O2S", "film": "GeSe", "fit": 1}, "method": "One abrupt interface between two stoichiometric slabs in vacuum, at 0 K, with the film strained to the substrate. Indices are on the axes of each space group's standard setting. Each crystal was relaxed beforehand in r²SCAN+rVV10 in VASP. The learned potential PET-MAD ranked its faces and endings, and with D3 chose the arrangement, and but for magnetic metals and some other magnets set the film's thinning and inner displacements and each slab's far face, which DFT holds as they are. r²SCAN+rVV10 in our DFT code (PAW, 480 eV, dipole correction) relaxed up to 6 Å on each side of the interface, and the same atoms of each slab alone, for up to three pairs of endings. The values are those of the pair with the highest work of separation less the cost of its two cuts, which is the potential's less what the bare slabs gain in DFT. Band edges are those of the unstrained bulk crystals in HSE06, plus any spin–orbit shift, lined up by the atoms' potentials in each slab's middle, and followed to the interface along any field there. The spin–orbit shifts of Bi₂O₂S are HSE06's own, on that build. They're how far the whole zone's edges move, against the mean potential, when the coupling is turned on. The spin–orbit shifts of GeSe are from r²SCAN in VASP.", "check_against_measurements": {"summary": "The valence offsets were compared with published measurements on 103 pairs, whatever face was measured, and the conduction offsets on 40, many of them derived from measured gaps. They were 0.91 and 0.93 eV off (root mean square). Half of the valence offsets were within 0.38 eV, but 19 missed by over 1 eV, and the worst by 3.9 eV. Sorted afterwards, those with a face that is said to be made neutral by a partly filled plane, or with a warning of a field, did no better than predicting no change, and those with a gap of over 6 eV were about 1.2 eV off. The work and the dipole are unchecked. About a fifth of the library was added after this comparison: most of its magnets, ordered alloys and semimetals, every crystal of over 24 atoms, and those with Pr, Nd or a noble gas.", "properties": {"valence offset": {"bar": "missed, with a mean error in a change of 0.92 eV, against a bar of 0.35 and 1.76 for predicting no change", "least_change_taken_as_resolved": "0.95 eV"}, "conduction offset": {"bar": "missed, with a mean error in a change of 0.70 eV, against a bar of 0.35 and 1.42 for predicting no change", "least_change_taken_as_resolved": "0.95 eV"}}}, "warnings": ["Nothing tests how far the two crystals would react in time, or whether this interface could be grown. Other faces, endings or oxygen contents can give very different values."], "caution": "Some of these results are doubtful; see the notes after them.", "substrate": {"formula": "Bi2O2S", "space_group": "Pnnm", "lattice_lengths_A": [3.871, 11.922, 3.836], "face": "(021)", "cells_in_the_ending": 1, "outer_planes_before_relaxing": "Bi, O₂S at 0.7 Å, Bi₂ at 1.5 Å, O₂S at 2.3 Å (the cut goes through a plane of Bi₂, and leaves it partly filled, with Bi)", "on_the_relaxed_bare_face": "each element's outermost atom lies at a depth of 0.0 Å for Bi, 0.4 Å for O and 0.6 Å for S", "hse06_gap_eV": 1.23, "r2scan_rvv10_gap_without_spin_orbit_coupling_eV": 1.17, "spin_orbit_coupling_included": true, "bare_ionisation_energy_eV": 5.45, "bare_electron_affinity_eV": 4.22}, "film": {"formula": "GeSe", "space_group": "Pnma", "lattice_lengths_A": [10.904, 3.785, 4.571], "face": "(100)", "cells_in_the_ending": 1, "outer_planes_before_relaxing": "GeSe, GeSe at 2.6 Å", "on_the_relaxed_bare_face": "each element's outermost atom lies at a depth of 0.0 Å for Ge and 0.2 Å for Se", "note": "The lattice lengths are the unstrained crystal's, and the bare levels the strained film's.", "hse06_gap_eV": 1.33, "r2scan_rvv10_gap_without_spin_orbit_coupling_eV": 1.04, "spin_orbit_coupling_included": true, "bare_ionisation_energy_eV": 5.03, "bare_electron_affinity_eV": 3.7}, "fit": "3 cells of GeSe(100) on 1 of Bi₂O₂S(021), with [010] along [100], in 54.9 Å² and 130 atoms; the film is strained by +3.4% and +2.2% in the plane and −1.6% along its normal", "values": {"valence_offset_eV": null, "conduction_offset_eV": null, "work_of_separation_J_per_m2": 0.49, "shortest_distance_across_A": 1.92, "interface_dipole_eV": null, "alignment": null}, "standard_errors": {"valence_offset_eV": null, "conduction_offset_eV": null, "interface_dipole_eV": null}, "definitions": {"valence_offset_eV": "The film's valence edge less the substrate's.", "conduction_offset_eV": "The film's conduction edge less the substrate's.", "work_of_separation_J_per_m2": "The energy to part the interface into two relaxed slabs, with the film still strained.", "shortest_distance_across_A": "The shortest distance between an atom of the substrate and one of the film.", "interface_dipole_eV": "How far joining raises the film's levels against the substrate's, from where a common vacuum level puts them.", "standard_errors": "Rough allowances for tied endings, a field in a slab, charge in r²SCAN's bands or a semimetal's gap on the k-mesh. They aren't statistical, and leave out the method's own error."}, "search": ["the learned potential PET-MAD, with D3's dispersion, relaxed 32 placings, and has a work of separation of 0.45 J/m² for this one", "Bi₂O₂S ends, before relaxing and in one cell of its face, in Bi, O₂S at 0.7 Å, Bi₂ at 1.5 Å, O₂S at 2.3 Å (the cut goes through a plane of Bi₂, and leaves it partly filled, with Bi)", "GeSe ends, before relaxing and in one cell of its face, in GeSe, GeSe at 2.6 Å"], "other_endings": [], "bonding": "shortest distance across 1.92 Å (Ge–O, the film's atom first); contacts within 1.17 times their covalent radii and 0.7 Å of both atoms' shortest: Ge–O 1.8 per nm² at 1.92 Å, Se–Bi 1.8 per nm² at 3.09 Å", "structure": {"cell_A": [[3.871, 0.0, 0.0], [0.0, 14.176, 0.0], [0.0, 0.0, 64.0]], "symbols": "Bi O S O Bi Bi O S O Bi Bi O S O Bi Bi O S O Bi Bi O S O Bi Bi O S O Bi Bi O S O Bi Bi O S O Bi Bi O S O Bi Bi O S O Bi Bi O S O Bi Bi O S O Bi Bi O S O Bi Bi O S O Bi Ge Se Se Ge Ge Se Se Ge Ge Se Se Ge Ge Se Se Ge Ge Se Se Ge Ge Se Se Ge Ge Se Se Ge Ge Se Se Ge Ge Se Se Ge Ge Se Se Ge Ge Se Se Ge Ge Se Se Ge Ge Se Se Ge Ge Se Se Ge Ge Se Se Ge", "substrate_atoms": 70, "positions_from_the_learned_potential_A": [[0.03, 5.68, 7.63], [2.13, 4.41, 8.04], [2.17, 7.66, 8.27], [1.7, 11.39, 8.34], [3.38, 10.32, 9.05], [1.69, 13.44, 9.24], [3.65, 12.47, 9.86], [0.04, 1.79, 9.94], [0.18, 5.29, 9.74], [2.15, 3.99, 10.14], [0.27, 7.28, 10.83], [2.17, 6.3, 11.51], [2.08, 9.87, 11.41], [1.72, 13.4, 11.43], [3.58, 12.42, 12.2], [1.51, 1.49, 12.41], [3.65, 0.26, 13.09], [0.0, 3.8, 13.1], [0.22, 7.33, 13.1], [2.25, 6.27, 13.79], [0.31, 9.45, 14.02], [2.16, 8.39, 14.71], [1.94, 11.92, 14.71], [1.71, 1.28, 14.72], [3.56, 0.22, 15.4], [1.62, 3.4, 15.64], [3.65, 2.34, 16.32], [0.0, 5.87, 16.32], [0.22, 9.41, 16.33], [2.25, 8.35, 17.01], [0.31, 11.53, 17.25], [2.16, 10.46, 17.93], [1.94, 14.0, 17.94], [1.71, 3.36, 17.94], [3.56, 2.3, 18.63], [1.62, 5.48, 18.86], [3.65, 4.41, 19.54], [0.0, 7.95, 19.55], [0.22, 11.49, 19.56], [2.25, 10.42, 20.24], [0.31, 13.6, 20.47], [2.16, 12.54, 21.16], [1.94, 1.9, 21.16], [1.71, 5.43, 21.17], [3.56, 4.37, 21.85], [1.62, 7.55, 22.09], [3.65, 6.49, 22.77], [0.0, 10.03, 22.78], [0.22, 13.56, 22.78], [2.25, 12.5, 23.46], [0.31, 1.5, 23.7], [2.16, 0.43, 24.36], [1.86, 4.07, 24.35], [1.73, 7.47, 24.38], [3.59, 6.3, 25.01], [1.71, 9.5, 25.35], [3.7, 8.48, 26.04], [0.06, 11.97, 26.15], [0.2, 1.57, 26.0], [2.21, 0.47, 26.72], [0.2, 3.62, 27.16], [2.11, 2.55, 27.61], [1.82, 6.24, 27.62], [1.76, 9.51, 27.66], [3.7, 8.17, 28.24], [1.55, 11.6, 28.36], [3.77, 10.67, 29.44], [0.21, 0.1, 28.97], [0.16, 3.35, 29.31], [2.0, 2.2, 29.85], [2.02, 8.39, 56.37], [0.08, 6.69, 56.13], [2.02, 9.04, 53.93], [0.08, 10.73, 53.69], [2.03, 7.17, 50.96], [0.09, 8.84, 50.65], [2.03, 11.21, 48.49], [0.1, 9.54, 48.19], [2.03, 8.34, 45.59], [0.09, 6.67, 45.28], [2.03, 9.04, 43.13], [0.09, 10.7, 42.82], [2.03, 7.17, 40.23], [0.09, 8.84, 39.92], [2.03, 11.21, 37.76], [0.1, 9.54, 37.45], [1.98, 8.52, 34.02], [0.06, 6.78, 34.06], [1.96, 8.89, 31.48], [3.84, 10.68, 31.34], [2.02, 3.66, 56.37], [0.08, 1.97, 56.13], [2.02, 4.32, 53.93], [0.08, 6.0, 53.69], [2.03, 2.45, 50.96], [0.09, 4.12, 50.65], [2.03, 6.48, 48.49], [0.1, 4.82, 48.19], [2.03, 3.62, 45.59], [0.09, 1.95, 45.28], [2.03, 4.31, 43.13], [0.09, 5.98, 42.82], [2.03, 2.45, 40.23], [0.09, 4.12, 39.92], [2.03, 6.48, 37.76], [0.1, 4.82, 37.45], [2.02, 3.64, 34.69], [0.09, 1.94, 34.55], [2.01, 4.27, 32.18], [0.07, 5.92, 31.71], [2.02, 13.11, 56.37], [0.08, 11.42, 56.13], [2.02, 13.77, 53.93], [0.08, 1.28, 53.69], [2.03, 11.9, 50.96], [0.09, 13.57, 50.65], [2.03, 1.76, 48.49], [0.1, 0.09, 48.19], [2.03, 13.07, 45.59], [0.09, 11.4, 45.28], [2.03, 13.76, 43.13], [0.09, 1.25, 42.82], [2.03, 11.9, 40.23], [0.09, 13.57, 39.92], [2.03, 1.76, 37.76], [0.1, 0.09, 37.45], [2.03, 12.74, 34.99], [0.09, 11.17, 34.6], [2.04, 13.55, 32.44], [0.11, 0.99, 32.22]], "relaxed_positions_A": [[0.03, 5.68, 7.63], [2.13, 4.41, 8.04], [2.17, 7.66, 8.27], [1.7, 11.39, 8.34], [3.38, 10.32, 9.05], [1.69, 13.44, 9.24], [3.65, 12.47, 9.86], [0.04, 1.79, 9.94], [0.18, 5.29, 9.74], [2.15, 3.99, 10.14], [0.27, 7.28, 10.83], [2.17, 6.3, 11.51], [2.08, 9.87, 11.41], [1.72, 13.4, 11.43], [3.58, 12.42, 12.2], [1.51, 1.49, 12.41], [3.65, 0.26, 13.09], [0.0, 3.8, 13.1], [0.22, 7.33, 13.1], [2.25, 6.27, 13.79], [0.31, 9.45, 14.02], [2.16, 8.39, 14.71], [1.94, 11.92, 14.71], [1.71, 1.28, 14.72], [3.56, 0.22, 15.4], [1.62, 3.4, 15.64], [3.65, 2.34, 16.32], [0.0, 5.87, 16.32], [0.22, 9.41, 16.33], [2.25, 8.35, 17.01], [0.31, 11.53, 17.25], [2.16, 10.46, 17.93], [1.94, 14.0, 17.94], [1.71, 3.36, 17.94], [3.56, 2.3, 18.63], [1.62, 5.48, 18.86], [3.65, 4.41, 19.54], [0.0, 7.95, 19.55], [0.22, 11.49, 19.56], [2.25, 10.42, 20.24], [0.31, 13.6, 20.47], [2.16, 12.54, 21.16], [1.94, 1.9, 21.16], [1.71, 5.43, 21.17], [3.56, 4.37, 21.85], [1.62, 7.55, 22.09], [3.65, 6.49, 22.77], [0.0, 10.03, 22.78], [0.22, 13.56, 22.78], [2.25, 12.5, 23.46], [0.31, 1.5, 23.7], [2.15, 0.43, 24.34], [1.87, 4.07, 24.33], [1.74, 7.46, 24.38], [3.58, 6.3, 25.01], [1.71, 9.49, 25.37], [3.7, 8.47, 26.06], [0.07, 11.97, 26.14], [0.2, 1.56, 25.99], [2.21, 0.46, 26.71], [0.19, 3.59, 27.18], [2.1, 2.53, 27.62], [1.83, 6.24, 27.62], [1.77, 9.5, 27.65], [3.71, 8.17, 28.25], [1.55, 11.58, 28.38], [3.76, 10.65, 29.42], [0.21, 0.09, 28.95], [0.15, 3.33, 29.32], [1.94, 2.16, 29.88], [2.02, 8.35, 56.26], [0.09, 6.65, 56.02], [2.03, 9.0, 53.82], [0.09, 10.69, 53.58], [2.03, 7.14, 50.85], [0.1, 8.8, 50.55], [2.04, 11.17, 48.39], [0.11, 9.5, 48.08], [2.04, 8.3, 45.48], [0.1, 6.63, 45.18], [2.03, 9.0, 43.02], [0.1, 10.66, 42.71], [2.03, 7.14, 40.12], [0.1, 8.8, 39.81], [2.04, 11.17, 37.65], [0.11, 9.5, 37.35], [1.98, 8.53, 34.04], [0.06, 6.77, 34.04], [1.95, 8.91, 31.49], [3.84, 10.7, 31.34], [2.02, 3.62, 56.26], [0.09, 1.93, 56.02], [2.03, 4.28, 53.82], [0.09, 5.96, 53.58], [2.03, 2.41, 50.85], [0.1, 4.08, 50.55], [2.04, 6.44, 48.39], [0.11, 4.78, 48.08], [2.04, 3.58, 45.48], [0.1, 1.91, 45.18], [2.03, 4.27, 43.02], [0.1, 5.94, 42.71], [2.03, 2.41, 40.12], [0.1, 4.08, 39.81], [2.04, 6.44, 37.65], [0.11, 4.78, 37.35], [2.03, 3.64, 34.67], [0.1, 1.94, 34.54], [2.02, 4.27, 32.14], [0.08, 5.93, 31.68], [2.02, 13.07, 56.26], [0.09, 11.38, 56.02], [2.03, 13.73, 53.82], [0.09, 1.24, 53.58], [2.03, 11.86, 50.85], [0.1, 13.53, 50.55], [2.04, 1.72, 48.39], [0.11, 0.05, 48.08], [2.04, 13.03, 45.48], [0.1, 11.36, 45.18], [2.03, 13.72, 43.02], [0.1, 1.21, 42.71], [2.03, 11.86, 40.12], [0.1, 13.53, 39.81], [2.04, 1.72, 37.65], [0.11, 0.05, 37.35], [2.05, 12.66, 34.98], [0.11, 11.09, 34.52], [2.06, 13.55, 32.41], [0.13, 0.99, 32.23]], "largest_force_eV_per_A": 0.021}, "notes_on_the_results": {"warnings": ["Bi₂O₂S's bare levels, and so the dipole, are those of its partly filled plane, and may be far from a real surface's. So may the line-up, where the crystals hardly bond.", "The calculated cell of GeSe differs in shape from its measured one by over 5%, so the fit and the strains may not be the real crystal's.", "The comparison with measurements had no search of the whole zone, and took every spin–orbit shift from r²SCAN, so it doesn't test how the edges of Bi₂O₂S are found here."], "why_null": "Values of valence_offset_eV, conduction_offset_eV, interface_dipole_eV and alignment that aren't known to be sound are left out."}, "run_times": ["structure search with the learned potential PET-MAD and D3 (130 atoms): 261 s on 16 vCPUs (Intel Xeon).", "r²SCAN+rVV10 potentials and edges of a bulk crystal in our DFT code, 2 runs (8 to 10 atoms): 5 to 7 s each on 16 vCPUs (AMD EPYC).", "HSE06 band edges of a bulk crystal in our DFT code, 2 runs (8 to 10 atoms): 10 to 12 s each on 16 vCPUs (AMD EPYC).", "r²SCAN+rVV10 relaxation of a slab in our DFT code, 3 runs (60 to 130 atoms): 81 to 668 s each on 16 vCPUs (AMD EPYC).", "r²SCAN+rVV10 single point of a slab in our DFT code, 3 runs (60 to 130 atoms): 34 to 625 s each on 16 vCPUs (AMD EPYC, Intel Xeon).", "HSE06 band edges of Bi₂O₂S, at listed points and over the zone, in our DFT code (10 atoms): 16 s on 16 vCPUs (AMD EPYC).", "HSE06 band edges of Bi₂O₂S over the zone, without and with spin–orbit coupling, each started from r²SCAN, in our DFT code (10 atoms): 203 s on 16 vCPUs (Intel Xeon).", "HSE06 band edges of GeSe, at listed points and over the zone, in our DFT code (8 atoms): 22 s on 16 vCPUs (Intel Xeon)."]}